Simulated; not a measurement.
{"formula": "Rb4SnBr6", "space_group": "R-3c", "property": "orbital make-up of the electronic states", "method": {"name": "r²SCAN+rVV10, with Löwdin's projections of the states", "program": "our DFT code", "known_error": "In our tests on 61 crystals, our DFT code and VASP agreed within 0.05 eV on a centre and 1 point on a share nine times in ten, but another choice of orbitals often changes a share by 10 to 60% of itself, and typically moves a centre by 0.1 eV, or by 0.3 for an early metal's d and 0.7 for a metal's p."}, "notes": ["Our DFT code projects the states on free atoms' orbitals, made orthogonal by Löwdin's method, and our own script averages over energy, so counts and shares are approximate.", "A shell's centre is the mean energy of the middle 80% of its filled states, over all its element's atoms, and its marks are the means around their 10% and 90% points. Its count includes its share of the bonds, so a formally empty shell has one too.", "Energies are from the valence-band top, and states are counted down to −17 eV. A shell may have gaps between its marks, so its centre is a mean and needn't be a level. Weight in a distant band can pull a mark far out, and the centre too.", "The shares of the highest filled and the lowest empty state are means over any states that are degenerate with them. Those within 0.3 eV can differ, since a flatter band nearby can outweigh that state.", "The rest of the states lies in shells that aren't named, such as most elements' outer s, or in no orbital, as between the atoms. Most metals' empty p shells aren't projected on, so their neighbours' counts and shares take in part of that weight.", "These states are calculated without spin–orbit coupling, which would split Br 4p, Rb 4p and Sn 5p.", "The remaining notes are on the crystal's structure and ground state.", "The gap of a halide in r²SCAN+rVV10 is typically 25 to 35% too narrow, by our tests.", "With spin–orbit coupling a gap in r²SCAN+rVV10 is usually too narrow, so it needn't be nearer the real one than the gap without."], "structure": {"cell": {"a": 13.134, "c": 16.335}, "sites": [["Rb", "6a", 0, 0, 0.25], ["Rb", "18e", 0.3821, 0, 0.25], ["Sn", "6b", 0, 0, 0], ["Br", "36f", 0.0336, 0.1989, 0.3943]], "relaxed_in": "r²SCAN+rVV10", "starting_structure": "a calculated one from the Alexandria database"}, "values": {"filled_shells": {"Rb 4p": {"electrons_per_atom": 6.0, "centre_eV": -10.22, "lower_mark_eV": -10.3, "upper_mark_eV": -10.2}, "Sn 5s": {"electrons_per_atom": 1.9, "centre_eV": -4.87, "lower_mark_eV": -6.8, "upper_mark_eV": -0.1}, "Sn 5p": {"electrons_per_atom": 1.5, "centre_eV": null, "lower_mark_eV": null, "upper_mark_eV": -2.7}, "Br 4p": {"electrons_per_atom": 5.6, "centre_eV": -2.03, "lower_mark_eV": -3.1, "upper_mark_eV": -1.3}}, "shares_within_0.3_eV_of_the_valence_band_top_percent": {"Br 4p": 69, "Sn 5s": 28, "the rest": 3}, "shares_within_0.3_eV_of_the_conduction_band_bottom_percent": {"Sn 5p": 62, "Br 4p": 17, "the rest": 21}, "shares_of_the_highest_filled_state_percent": {"Br 4p": 69, "Sn 5s": 29, "the rest": 2}, "shares_of_the_lowest_empty_state_percent": {"Sn 5p": 64, "Br 4p": 15, "the rest": 21}}, "ground_state": {"method": "r²SCAN+rVV10", "program": "our DFT code", "energy_above_hull_meV_per_atom": 2, "magnetic_order": "none"}, "notes_on_the_results": {"notes": ["Part of Sn 5p lies far down, among the s bands, which pull its lower mark down to −14.1 eV, and can pull its centre too, which comes out at −4.16 eV, so neither is given as a value.", "The highest energy at which Rb 4p holds most of the states is −10.13 eV, and the next band begins 3.65 eV above that."]}, "run_times": {"this_property": ["Our DFT code, r²SCAN+rVV10 single point with density of states (22 atoms, 3×3×3 k-mesh, 6×6×6 k-mesh for the density of states): 65 s on 16 vCPUs (Intel Xeon)."]}}